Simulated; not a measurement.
{"formula": "Mg5HgBr12", "space_group": "C2/m", "property": "relaxed structure and formation energy", "method": {"name": "r²SCAN+rVV10", "program": "dft", "known_error": "On layered crystals in our tests, it missed measured formation enthalpies by 0.08 eV per atom and volumes by 1.9% on average. Its competing phases and elements may have used any of our builds. Put on one zero, their energies agreed within 0.13 meV per atom in nine of ten, but about one magnetic run in fifty ended in another state."}, "notes": ["DFT took every step of the relaxation. No distortion of lower symmetry was looked for, except any that an order of spins or orbitals brings, so the crystal may be unstable against one.", "The values with spin–orbit coupling rest on a further run, with no atom moved. All the others leave it out.", "The hull is built from a list of measured and predicted phases of these elements, in the same method. Most of those were relaxed by a learned potential and then loosely by DFT, which in a few left the potential's cell as it was.", "A label such as Mg1 counts that element's sites, in the structure's order.", "The formation energy is relative to hcp Mg, solid Hg and solid Br₂.", "Our list of phases has no other structure of this formula, so none was compared.", "The gap of a halide in r²SCAN+rVV10 is typically 25 to 35% too narrow, by our tests."], "caution": "Some of these results are doubtful; see the notes after them.", "values": {"formation_energy_eV_per_atom": -1.506, "energy_above_hull_meV_per_atom": 10, "cohesive_energy_eV_per_atom": 3.04, "band_gap_eV": 3.09, "density_g_per_cm3": 4.37, "volume_Å3_per_atom": 27.07, "magnetic_order": "none", "formation_energy_with_spin_orbit_eV_per_atom": -1.501, "band_gap_with_spin_orbit_eV": 3.04, "dimensions_of_bonding": 2, "is_polar": false, "nearest_neighbours_Å": {"Mg–Br": 2.67, "Hg–Br": 2.81}, "neighbours": {"Mg1, Mg2 and Mg3": "6 Br at 2.67 to 2.68 Å [MgBr₆ octahedron]", "Hg": "6 Br at 2.81 Å [HgBr₆ octahedron]", "Br1 and Br4": "2 Mg at 2.67 Å and 1 Hg at 2.81 Å", "Br2 and Br3": "3 Mg at 2.68 Å"}, "shortest_distances_of_other_pairs_Å": {"Mg–Mg": 3.86, "Mg–Hg": 3.86}, "lowest_mixture_of_other_formulas": [{"formula": "MgBr2", "space_group": "P-3m1", "share_of_atoms": 0.833, "formation_energy_eV_per_atom": -1.71, "structure_is_from": "the Materials Project"}, {"formula": "HgBr2", "space_group": "Cmc2_1", "share_of_atoms": 0.167, "formation_energy_eV_per_atom": -0.542, "structure_is_from": "the Materials Project"}], "energy_above_that_mixture_meV_per_atom": 10}, "structure": {"cell": {"a": 6.692, "b": 11.592, "c": 12.761, "beta": 79.93}, "sites": [["Mg", "2a", 0, 0, 0], ["Mg", "4g", 0, 0.3333, 0], ["Mg", "4h", 0, 0.1667, 0.5], ["Hg", "2d", 0, 0.5, 0.5], ["Br", "4i", 0.1094, 0, 0.6233], ["Br", "4i", 0.2942, 0, 0.1184], ["Br", "8j", 0.2063, 0.1665, 0.8817], ["Br", "8j", 0.1337, 0.3252, 0.6233]], "relaxed_in": "r²SCAN+rVV10", "before_relaxation": {"source": "a calculated one from the Alexandria database", "space_group": "C2/m", "cell": {"a": 6.792, "b": 11.772, "c": 14.15, "beta": 90.07}, "sites": [["Mg", "2a", 0, 0, 0], ["Mg", "4g", 0, 0.3334, 0], ["Mg", "4h", 0, 0.1667, 0.5], ["Hg", "2d", 0, 0.5, 0.5], ["Br", "4i", 0.1493, 0, 0.6102], ["Br", "4i", 0.3337, 0, 0.1056], ["Br", "8j", 0.1664, 0.1667, 0.8945], ["Br", "8j", 0.1757, 0.3245, 0.6102]]}}, "notes_on_the_results": {"notes": ["Through their 6 Br, Mg1 and Mg2 each share edges with 6 Mg. Through its 6 Br, Mg3 shares edges with 3 Mg and 3 Hg. Through its 6 Br, Hg shares edges with 6 Mg.", "The strongest bonds, judged by their lengths, form layers, and the shortest contact between those is Br–Br at 3.88 Å.", "No moments survive from a start with parallel spins.", "Whether the band gap is direct is left open, since the calculated cell is nearly 3 copies of a smaller one, whose bands it folds together."]}, "run_times": {"relaxation_and_ground_state": ["The learned potential PET-MAD, first guess at the structure, which DFT may not use (18 atoms): 14 s on 4 vCPUs (AMD EPYC).", "r²SCAN+rVV10 single point, 2 runs (18 atoms, spin-polarised): 4 s (16 k-points) and 10 s (24 k-points) on 16 vCPUs.", "r²SCAN+rVV10 single point (18 atoms, 12 k-points): 13 s on 4 vCPUs (Intel Xeon).", "r²SCAN+rVV10 relaxation, 6 runs (18 atoms): from 5 s (12 k-points, 6 steps) to 21 s (105 k-points, 2 steps) on 16 vCPUs, summing to 75 s.", "r²SCAN+rVV10 single point with band energies, 2 runs (18 atoms, 24 k-points): 6 s (bands at 68 k-points) and 20 s (bands at 65 k-points) on 16 vCPUs.", "r²SCAN+rVV10+SOC single point with band energies (18 atoms, 12 k-points, bands at 9 k-points): 15 s on 16 vCPUs (Intel Xeon).", "Together these used 36 vCPU-minutes."]}}